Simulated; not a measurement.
{"formula": "Mg2AgSn2", "space_group": "Cmmm", "property": "relaxed structure and formation energy", "method": {"name": "r²SCAN", "program": "dft", "known_error": "On alloys and other crystals with few anions or none in our tests, it missed measured formation enthalpies by 0.05 eV per atom and volumes by 1.5% on average. Its competing phases and elements may have used any of our builds. Put on one zero, their energies agreed within 0.13 meV per atom in nine of ten, but about one magnetic run in fifty ended in another state."}, "notes": ["A learned potential took the relaxation's first steps, and DFT finished it. No distortion of lower symmetry was looked for, except any that an order of spins or orbitals brings, so the crystal may be unstable against one.", "The values with spin–orbit coupling rest on a further run, with no atom moved. All the others leave it out.", "The hull is built from a list of measured and predicted phases of these elements, in the same method. Most of those were relaxed by a learned potential and then loosely by DFT, which in a few left the potential's cell as it was.", "In our tests the cohesive energies of 22 transition metals missed by 0.4 eV per atom on average, and a compound carries its elements' errors in proportion.", "The states at the Fermi level are averaged over about 0.1 eV.", "The formation energy is relative to hcp Mg, fcc Ag and grey Sn.", "Our list of phases has no other structure of this formula, so none was compared.", "r²SCAN puts grey tin, the reference for Sn, about 0.1 eV per atom too far below white tin, the metal (against the real difference in Mehl et al., arXiv:2010.07168). So a metal's formation energy can be about 0.1 eV too high for each Sn atom, as our fit to measured intermetallics also finds, with a wide scatter. That changes its energy above the hull only where elemental Sn is a competing phase."], "caution": "Some of these results are doubtful; see the notes after them.", "structure": {"cell": {"a": 3.307, "b": 21.023, "c": 3.21}, "sites": [["Mg", "4i", 0, 0.0808, 0], ["Ag", "2c", 0.5, 0, 0.5], ["Sn", "4j", 0, 0.3161, 0.5]], "relaxed_in": "r²SCAN", "before_relaxation": {"source": "a calculated one from the Alexandria database", "space_group": "Cmmm", "cell": {"a": 3.392, "b": 20.988, "c": 3.221}, "sites": [["Mg", "4i", 0, 0.0802, 0], ["Ag", "2c", 0.5, 0, 0.5], ["Sn", "4j", 0, 0.3165, 0.5]]}}, "values": {"formation_energy_eV_per_atom": -0.075, "energy_above_hull_meV_per_atom": 95, "cohesive_energy_eV_per_atom": 2.64, "band_gap_eV": 0.0, "states_at_fermi_level_per_eV_per_atom": 0.41, "unenhanced_sommerfeld_coefficient_mJ_per_K2_per_mol_of_atoms": 0.97, "density_g_per_cm3": 5.86, "volume_Å3_per_atom": 22.31, "magnetic_order": "none", "formation_energy_with_spin_orbit_eV_per_atom": -0.074, "band_gap_with_spin_orbit_eV": 0.0, "states_at_fermi_level_with_spin_orbit_per_eV_per_atom": 0.41, "dimensions_of_bonding": 3, "is_polar": false, "nearest_neighbours_Å": {"Mg–Ag": 2.86, "Mg–Sn": 3.16}, "neighbours": {"Mg": "4 Ag at 2.86 Å, 4 Sn at 3.16 Å and 5 Mg (2 at 3.21, 2 at 3.31 and 1 at 3.40 Å)", "Ag": "8 Mg at 2.86 Å and 4 Ag (2 at 3.21 and 2 at 3.31 Å) [distorted cuboctahedron]", "Sn": "4 Mg at 3.16 Å and 6 Sn (2 at 3.21, 2 at 3.23 and 2 at 3.31 Å)"}, "shortest_distances_of_other_pairs_Å": {"Ag–Sn": 3.87}, "lowest_mixture_of_other_formulas": [{"formula": "MgAgSn", "space_group": "F-43m", "share_of_atoms": 0.6, "formation_energy_eV_per_atom": -0.153, "structure_is_by_analogy": true}, {"formula": "Mg2Sn", "space_group": "Fm-3m", "share_of_atoms": 0.3, "formation_energy_eV_per_atom": -0.26, "structure_is_from": "the Materials Project"}, {"formula": "Sn", "share_of_atoms": 0.1}], "energy_above_that_mixture_meV_per_atom": 95}, "notes_on_the_results": {"notes": ["In a separate calculation of its elastic constants at 0 K, a strain lowered the structure's energy, so it came out mechanically unstable. These values are for it undistorted.", "The relaxed crystal is itself among the listed phases, one from Alexandria.", "No moments survive from a start with parallel spins."]}, "run_times": {"relaxation_and_ground_state": ["The learned potential PET-MAD, first guess at the structure, which DFT may not use (5 atoms): 13 s on 4 vCPUs (AMD EPYC).", "r²SCAN single point, 3 runs (5 atoms): from 9 s (96 k-points, spin-polarised) to 13 s (288 k-points, spin-polarised, light settings) on 4 vCPUs (AMD EPYC), summing to 31 s.", "r²SCAN relaxation (5 atoms, 336 k-points, 7 steps): 22 s on 4 vCPUs (AMD EPYC).", "r²SCAN relaxation (5 atoms, 832 k-points, 8 steps): 11 s on 16 vCPUs (AMD EPYC).", "r²SCAN single point with band energies (5 atoms, 384 k-points, bands at 333 k-points): 18 s on 4 vCPUs (AMD EPYC).", "r²SCAN single point with density of states (5 atoms, 243 k-points, 1,944-point k-mesh for the density of states): 12 s on 4 vCPUs (AMD EPYC).", "r²SCAN+SOC single point with density of states (5 atoms, 243 k-points, 1,944-point k-mesh for the density of states): 20 s on 16 vCPUs (AMD EPYC).", "Together these used 15 vCPU-minutes."]}}